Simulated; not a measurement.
{"formula": "InSbBr4", "space_group": "C2/c", "property": "Bader charges", "method": {"name": "r²SCAN+rVV10, with Bader's analysis of the density", "program": "our DFT code", "known_error": "In our tests on over 100 crystals, our DFT code's and VASP's mean charges of an element differed by 0.01 e in the median, and by about 0.3 e at most, in perchlorates, where our DFT code's match a calculation with all the electrons."}, "notes": ["Sites are numbered by element in the order of the structure's list, and are given only where an element's atoms differ by 0.05 e or more.", "A Bader charge is not an oxidation state: in a salt it's usually smaller, and in an alloy it also counts how the atoms share the space.", "Our own script averages the atoms' charges, and gives any maximum of the density on a bond between two like atoms of a non-metal or metalloid to those atoms.", "The values leave out spin–orbit coupling.", "The remaining notes are on the crystal's structure and ground state.", "The gap of a halide in r²SCAN+rVV10 is typically 25 to 35% too narrow, by our tests."], "caution": "The crystal's structure or ground state is in some doubt; see the notes after the results.", "values": {"mean_charges_e": {"In": 0.76, "Sb": 1.36, "Br": -0.53}, "charges_of_unlike_sites_e": {"Br1": -0.59, "Br2": -0.47}, "mean_basin_volumes_Å3": {"In": 30.3, "Sb": 22.4, "Br": 36.4}}, "structure": {"cell": {"a": 9.386, "b": 14.546, "c": 6.68, "beta": 117.93}, "sites": [["In", "4e", 0, 0.1089, 0.25], ["Sb", "4e", 0, 0.4354, 0.25], ["Br", "8f", 0.2819, 0.4279, 0.2016], ["Br", "8f", 0.1115, 0.3185, 0.5725]], "relaxed_in": "r²SCAN+rVV10", "starting_structure": "a calculated one from the Alexandria database"}, "ground_state": {"method": "r²SCAN+rVV10", "program": "our DFT code", "energy_above_hull_meV_per_atom": 156, "magnetic_order": "none"}, "notes_on_the_results": {"notes": ["The remaining notes are on the crystal's structure and ground state.", "The crystal's relaxation moved far from the starting structure."]}, "run_times": {"this_property": ["Our DFT code, r²SCAN+rVV10 single point with Bader charges (12 atoms, 96 k-points): 8 s on 16 vCPUs (AMD EPYC)."]}}